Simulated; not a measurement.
{"material": "amorphous SiO₂/largely crystalline HfO₂ with an oxide layer of 50% Ba and 50% Ca", "family": "dipole layers between amorphous silica and largely crystalline hafnia", "design": {"dopant": "Ca", "codopant": "Ba", "share": 50}, "added_cations_1e14_per_cm2": {"Ba": 3.63, "Ca": 3.63}, "method": "Learned potentials made this structure. NEP89 quenched the two films, and PET-MAD relaxed them, and then, with every mass set to 25 u, melted the middle of the stack at 5000 K, held it at 3200 K for 4.5 ps, cooled it to 1400 K in 9 ps and then to 100 K, and relaxed it. r²SCAN at 500 eV (PAW, Γ point, dipole correction) then relaxed it for up to 12 steps, towards 0.12 eV/Å. Atoms tagged 0 stayed where the potentials put them, and those tagged 2 moved as one body. The undoped stacks' and crystalline oxides' values were calculated beforehand in the DFT code, with the same PAW files. A threshold shift is the vacuum step of a blank, which is the same stack with a layer of HfO₂, less this stack's.", "check_against_measurements": "This method missed its check: for six elements, differences between mean shifts were 0.32 V off, where 0.25 was allowed and predicting no change gives 0.44. That supports a large change's direction, and not its size. The other quantities are unchecked. No measured shift was compared for Ba. No measured shift was compared for Ca.", "limits": "There is no silicon channel, gate metal or fixed charge, and the layer was put at the interface by hand. The potentials have no explicit long-range electrostatics. PET-MAD's energies favour large dipoles more than r²SCAN's do, so it probably exaggerates differences between layers. The slab's free faces can set its gap. The melt's height is fixed by an assumed volume for each oxide, which the added thickness mostly repeats.", "note": "This is one small glass. Its step scatters from glass to glass by 0.6 to 1.2 V, depending on the layer, so only the mean of many is a prediction. A state's shares are as the DFT code divides it among the atoms, and another division would give other shares.", "zero_of_the_shifts": "The blank only adds HfO₂ to HfO₂, which should shift nothing, yet its vacuum step lies 0.26 ± 0.05 V from that of the stack with no layer, for an unknown cause. So the zero of these shifts is unsure by about that much, and those from the blank were mostly more negative than the measured ones.", "threshold_shift_of_all_cells_V": {"mean": -1.093, "standard_error": 0.077, "cells": 128, "mean_from_the_stack_with_no_layer": -0.828}, "r2SCAN": {"vacuum_step_hafnia_less_silica_eV": -0.088, "slab_gap_eV": 3.958, "highest_filled_state_shares": {"O": 0.95, "Si": 0.0, "Hf": 0.05, "Ca": 0.0, "Ba": 0.0}, "lowest_empty_state_shares": {"O": 0.56, "Si": 0.04, "Hf": 0.1, "Ca": 0.19, "Ba": 0.11}, "threshold_shift_V": -0.796, "largest_force_left_eV_per_angstrom": 0.081, "dopants": {"Ba": {"effective_coordination_number": 5.86, "oxygen_bond_angstrom": 2.734, "share_of_its_oxygens_on_Si": 0.5, "share_of_its_oxygens_on_Hf": 0.67}, "Ca": {"effective_coordination_number": 4.55, "oxygen_bond_angstrom": 2.346, "share_of_its_oxygens_on_Si": 0.24, "share_of_its_oxygens_on_Hf": 0.76}}, "Si_O_Si_bridges": 44, "oxygens_on_one_Si": 8, "O_O_bonds": 0}, "structure_from_the_learned_potentials": {"cell_angstrom": [10.5, 10.5, 29.0], "elements": "O Si O O O O Si O O O Si O O Si O O Si Si Si O O Si O O O Si Si O Si O O O Si O O Si Si O O Si O Si O Si O O O O Si Si O O Si O O Si O O Si O O O O O O O Si O O O Si O O O Hf O O O O O Hf O O Hf O O Hf O O O Hf O O O Hf O O O Hf O Hf O O O O O O O O O O O Hf O O Hf Hf Hf O O Hf O O Hf Hf Hf Hf Hf Hf Hf O O O Hf Hf Hf O O O O O O Hf O Ca O O O Ba O Ca O O Ba Ca Ca Ba O Ba O", "tags": "0100100010110011011101001011001101001001100010000001001000010111011011111122122211121122122121122121112221121222221121222221212221111111211112121111111111111111", "positions_angstrom": [[7.891, 5.193, 6.367], [9.194, 2.132, 10.732], [6.822, 0.282, 8.097], [1.609, 0.13, 8.047], [2.329, 1.231, 10.035], [0.536, 1.276, 5.926], [8.693, 3.921, 7.031], [8.406, 7.182, 8.068], [2.697, 9.544, 11.305], [0.491, 7.145, 7.96], [8.791, 4.971, 10.03], [7.882, 1.766, 9.865], [2.058, 3.404, 5.417], [9.74, 7.282, 9.007], [9.998, 6.018, 10.001], [6.929, 8.646, 9.866], [4.563, 2.6, 8.305], [2.531, 7.914, 11.285], [3.89, 3.999, 10.92], [7.48, 5.859, 10.356], [5.439, 8.671, 7.8], [10.101, 8.307, 11.669], [3.94, 5.146, 5.278], [1.858, 6.798, 5.687], [3.174, 5.087, 9.946], [4.308, 0.776, 5.977], [6.515, 7.175, 10.47], [1.026, 7.517, 11.799], [6.03, 9.64, 8.95], [7.02, 7.79, 5.894], [7.819, 9.215, 13.804], [3.914, 1.106, 12.157], [7.302, 1.797, 8.363], [9.758, 8.517, 10.059], [4.41, 7.724, 5.532], [0.564, 7.515, 6.364], [7.601, 7.717, 13.225], [9.622, 7.086, 5.736], [4.414, 2.258, 5.228], [3.498, 0.355, 10.744], [9.065, 1.51, 12.184], [1.221, 1.483, 8.849], [6.127, 2.892, 8.403], [3.434, 6.524, 6.014], [5.159, 4.51, 11.731], [3.928, 3.719, 7.351], [5.436, 10.142, 5.619], [4.317, 1.161, 7.568], [8.194, 6.815, 6.488], [3.628, 3.622, 5.762], [8.135, 2.38, 7.079], [3.455, 7.304, 12.411], [0.884, 2.815, 6.346], [3.536, 6.479, 7.624], [10.377, 1.75, 9.693], [1.424, 10.497, 6.425], [8.848, 4.271, 8.592], [2.868, 0.084, 5.689], [5.616, 8.594, 6.183], [9.071, 3.765, 11.077], [0.703, 9.109, 6.106], [6.408, 7.516, 12.06], [2.794, 3.495, 12.066], [4.834, 10.33, 9.906], [10.112, 3.799, 6.258], [4.182, 2.773, 9.866], [3.673, 6.431, 9.207], [1.507, 2.741, 7.862], [5.166, 6.734, 9.74], [10.291, 9.663, 12.459], [3.244, 2.29, 13.127], [2.702, 7.596, 9.728], [7.056, 6.698, 14.323], [0.104, 10.41, 15.128], [10.126, 0.589, 22.242], [8.378, 9.973, 21.956], [1.315, 0.766, 17.901], [6.626, 9.651, 23.767], [8.377, 7.25, 21.764], [8.374, 2.0, 21.756], [8.166, 4.514, 19.669], [8.303, 4.615, 17.746], [6.406, 3.862, 15.766], [4.875, 8.504, 23.345], [10.351, 0.523, 20.101], [8.065, 1.612, 14.796], [1.374, 8.506, 23.348], [1.374, 4.727, 21.958], [9.229, 4.27, 14.781], [4.875, 9.974, 21.953], [8.375, 3.251, 23.342], [6.496, 3.284, 19.783], [8.376, 4.725, 21.956], [4.355, 2.834, 14.172], [9.114, 0.244, 13.819], [3.126, 1.958, 23.712], [3.13, 7.21, 23.72], [1.434, 5.622, 17.775], [6.625, 5.838, 22.247], [2.813, 3.306, 19.655], [2.89, 6.683, 16.905], [4.718, 2.73, 17.96], [4.873, 4.726, 21.957], [6.622, 7.21, 23.715], [6.624, 1.959, 23.71], [6.693, 5.808, 19.989], [5.106, 10.347, 18.209], [4.871, 7.251, 21.76], [3.138, 5.699, 20.157], [4.873, 2.0, 21.756], [10.122, 1.957, 23.715], [1.375, 9.975, 21.955], [3.125, 0.589, 22.241], [1.372, 7.253, 21.766], [1.688, 7.299, 15.409], [1.425, 1.568, 15.909], [8.377, 8.503, 23.346], [4.628, 4.286, 19.494], [3.124, 9.652, 23.768], [1.372, 2.002, 21.758], [4.874, 3.251, 23.342], [10.127, 9.65, 23.771], [10.122, 7.208, 23.724], [9.617, 0.83, 18.22], [10.125, 5.841, 22.25], [1.61, 1.724, 19.69], [1.373, 3.253, 23.344], [6.627, 0.588, 22.24], [3.124, 5.841, 22.249], [4.38, 3.732, 16.135], [2.962, 0.208, 19.948], [10.107, 2.134, 16.639], [6.67, 0.26, 20.214], [6.138, 1.465, 18.764], [1.29, 4.83, 19.511], [3.205, 9.876, 17.845], [6.624, 4.399, 23.77], [4.455, 5.249, 17.775], [7.832, 1.661, 17.797], [0.147, 3.123, 19.287], [1.778, 8.406, 18.077], [10.124, 4.398, 23.772], [8.388, 3.206, 16.142], [3.123, 4.399, 23.772], [5.49, 8.86, 19.958], [9.415, 9.431, 18.034], [10.011, 5.662, 20.124], [9.004, 7.339, 12.429], [2.353, 9.407, 13.918], [2.925, 0.148, 16.054], [0.487, 8.693, 19.884], [3.906, 5.6, 15.364], [4.23, 8.097, 17.374], [0.958, 5.097, 14.089], [4.941, 6.081, 13.368], [0.179, 8.558, 16.487], [7.019, 3.287, 13.132], [1.905, 1.738, 13.852], [6.606, 6.451, 16.806], [2.387, 3.244, 16.146]]}, "structure_after_r2SCAN": {"cell_angstrom": [10.5, 10.5, 29.0], "elements": "O Si O O O O Si O O O Si O O Si O O Si Si Si O O Si O O O Si Si O Si O O O Si O O Si Si O O Si O Si O Si O O O O Si Si O O Si O O Si O O Si O O O O O O O Si O O O Si O O O Hf O O O O O Hf O O Hf O O Hf O O O Hf O O O Hf O O O Hf O Hf O O O O O O O O O O O Hf O O Hf Hf Hf O O Hf O O Hf Hf Hf Hf Hf Hf Hf O O O Hf Hf Hf O O O O O O Hf O Ca O O O Ba O Ca O O Ba Ca Ca Ba O Ba O", "tags": "0100100010110011011101001011001101001001100010000001001000010111011011111122122211121122122121122121112221121222221121222221212221111111211112121111111111111111", "positions_angstrom": [[7.891, 5.193, 6.367], [9.192, 2.134, 10.729], [6.822, 0.282, 8.097], [1.609, 0.13, 8.047], [2.33, 1.229, 10.031], [0.536, 1.276, 5.926], [8.693, 3.921, 7.031], [8.406, 7.182, 8.068], [2.697, 9.529, 11.275], [0.491, 7.145, 7.96], [8.783, 4.976, 10.028], [7.882, 1.764, 9.86], [2.058, 3.404, 5.417], [9.74, 7.282, 9.007], [9.993, 6.018, 9.996], [6.911, 8.634, 9.87], [4.563, 2.6, 8.305], [2.493, 7.904, 11.266], [3.868, 3.99, 10.92], [7.464, 5.858, 10.336], [5.439, 8.671, 7.8], [10.06, 8.315, 11.66], [3.94, 5.146, 5.278], [1.858, 6.798, 5.687], [3.142, 5.063, 9.934], [4.308, 0.776, 5.977], [6.48, 7.16, 10.463], [0.989, 7.543, 11.789], [6.03, 9.64, 8.95], [7.02, 7.79, 5.894], [7.719, 9.236, 13.743], [3.932, 1.083, 12.142], [7.302, 1.797, 8.363], [9.736, 8.523, 10.045], [4.41, 7.724, 5.532], [0.564, 7.515, 6.364], [7.541, 7.719, 13.206], [9.622, 7.086, 5.736], [4.414, 2.258, 5.228], [3.496, 0.341, 10.735], [9.052, 1.524, 12.181], [1.221, 1.483, 8.849], [6.127, 2.892, 8.403], [3.434, 6.524, 6.014], [5.13, 4.525, 11.723], [3.928, 3.719, 7.351], [5.436, 10.142, 5.619], [4.317, 1.161, 7.568], [8.194, 6.815, 6.488], [3.628, 3.622, 5.762], [8.135, 2.38, 7.079], [3.423, 7.272, 12.375], [0.884, 2.815, 6.346], [3.536, 6.479, 7.624], [10.371, 1.749, 9.682], [1.424, 10.497, 6.425], [8.848, 4.271, 8.592], [2.868, 0.084, 5.689], [5.616, 8.594, 6.183], [9.061, 3.766, 11.063], [0.703, 9.109, 6.106], [6.351, 7.494, 12.048], [2.781, 3.453, 12.049], [4.838, 10.333, 9.895], [10.112, 3.799, 6.258], [4.183, 2.77, 9.862], [3.642, 6.412, 9.21], [1.507, 2.741, 7.862], [5.142, 6.718, 9.717], [10.242, 9.678, 12.437], [3.242, 2.256, 13.109], [2.659, 7.572, 9.712], [7.011, 6.705, 14.318], [0.03, 10.36, 15.106], [10.034, 0.512, 22.176], [8.286, 9.895, 21.89], [1.234, 0.704, 17.874], [6.534, 9.573, 23.701], [8.285, 7.172, 21.698], [8.282, 1.922, 21.69], [8.093, 4.428, 19.647], [8.262, 4.58, 17.727], [6.375, 3.858, 15.747], [4.783, 8.426, 23.279], [10.242, 0.436, 20.029], [8.023, 1.618, 14.757], [1.283, 8.428, 23.282], [1.282, 4.649, 21.892], [9.2, 4.275, 14.805], [4.783, 9.896, 21.887], [8.283, 3.173, 23.276], [6.442, 3.206, 19.766], [8.284, 4.647, 21.89], [4.333, 2.838, 14.147], [9.05, 0.232, 13.799], [3.034, 1.881, 23.646], [3.038, 7.132, 23.654], [1.384, 5.5, 17.676], [6.533, 5.761, 22.181], [2.724, 3.243, 19.587], [2.873, 6.667, 17.036], [4.679, 2.723, 17.94], [4.781, 4.648, 21.891], [6.53, 7.133, 23.649], [6.532, 1.881, 23.644], [6.607, 5.726, 19.918], [4.998, 10.386, 18.081], [4.78, 7.173, 21.694], [3.043, 5.639, 20.076], [4.781, 1.922, 21.69], [10.03, 1.88, 23.649], [1.283, 9.897, 21.889], [3.033, 0.512, 22.175], [1.28, 7.175, 21.7], [1.759, 7.317, 15.468], [1.39, 1.475, 15.882], [8.285, 8.425, 23.28], [4.565, 4.221, 19.475], [3.032, 9.574, 23.702], [1.28, 1.924, 21.692], [4.782, 3.173, 23.276], [10.035, 9.572, 23.705], [10.031, 7.13, 23.658], [9.546, 0.738, 18.15], [10.033, 5.763, 22.184], [1.499, 1.691, 19.653], [1.282, 3.175, 23.278], [6.535, 0.51, 22.174], [3.032, 5.763, 22.183], [4.36, 3.712, 16.132], [2.892, 0.182, 19.908], [10.076, 2.096, 16.592], [6.57, 0.161, 20.135], [6.084, 1.41, 18.721], [1.206, 4.774, 19.453], [3.095, 9.843, 17.915], [6.532, 4.321, 23.704], [4.416, 5.213, 17.761], [7.781, 1.604, 17.746], [0.043, 3.076, 19.263], [1.673, 8.32, 18.094], [10.032, 4.32, 23.706], [8.359, 3.18, 16.139], [3.031, 4.321, 23.706], [5.353, 8.765, 19.843], [9.325, 9.338, 17.957], [9.936, 5.635, 20.05], [8.945, 7.359, 12.405], [2.319, 9.356, 13.898], [2.824, 0.013, 16.067], [0.26, 8.556, 19.851], [3.86, 5.588, 15.4], [4.197, 8.018, 17.764], [1.084, 4.963, 14.396], [4.878, 6.064, 13.4], [0.13, 8.465, 16.438], [7.053, 3.366, 13.135], [1.914, 1.666, 13.831], [6.587, 6.407, 16.853], [2.377, 3.148, 16.11]]}, "run_times": ["melt and quench of 2 cells with the learned potential PET-MAD, 64 runs (160 atoms): 1,966 to 6,242 s each on 4 vCPUs (AMD EPYC, Intel Xeon).", "r²SCAN relaxation, 128 runs (160 atoms): 118 to 1,112 s each on 16 vCPUs (AMD EPYC, Intel Xeon).", "HSE06 single point, 4 runs (160 atoms): 519 to 1,405 s each on 16 vCPUs (AMD EPYC, Intel Xeon)."]}